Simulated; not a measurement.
{"formula": "HfGe2O6", "space_group": "C2/c", "property": "point defect", "of": {"defect": "interstitial H"}, "method": {"name": "r²SCAN supercell at one k-point, searched from several starting structures in PBEsol, corrected for its size, and set against HSE06's band edges", "program": "VASP 6.6.1, with our DFT code for the band edges and the permittivity, and pydefect 0.10.1 for the correction", "known_error": "This sort of defect wasn't checked systematically, but donors' levels deeper than 0.1 eV were 0.4 eV from measured ones on average, and anion vacancies' 0.6 eV; formation energies were 0.5 eV off for Schottky and Frenkel pairs, nearly all in halides, and a like calculation of neutral oxygen vacancies was 0.8 eV off."}, "notes": ["Charges from +1 to −1 were calculated, in a supercell of 72 atoms whose images lie 10.2 Å apart. There, at one mean-value k-point, away from Γ, VASP relaxed eleven defect structures with PBEsol, and then, with r²SCAN, the best at each charge that the defect held. A relaxation stops, often at its first step in the second functional, once it is predicted to gain under 4 meV more in the first or 8 meV in the second, and that gain is counted. One that runs out of steps may have up to 50 meV left. The size correction (after Kumagai and Oba) uses a static permittivity of 7.5 to 9.1 by axis.", "Only its likeliest places were calculated, so a lower one may have been missed. Only the nearest neighbours are listed, so longer bonds may be left out. HSE06 often makes so wide a gap too narrow, by a few tenths of an eV or, in the widest, by over 2 eV, so levels may lie further from one edge or both than is given, and one just inside the true gap may be missed. The edges' error also passes into the formation energies of charged states, and of those with a shallow or localised carrier.", "The remaining notes are on the crystal's structure and ground state.", "The gap in r²SCAN is typically 20 to 30% too narrow, by our tests."], "values": {"host_band_gap_eV": 5.96, "stable_charges": [1, -1], "transition_levels": [{"charges": "+1/-1", "above_valence_band_eV": 4.17, "below_conduction_band_eV": 1.79}], "formation_energy_with_fermi_level_at_valence_band_top_eV": {"+1": -2.69, "-1": 5.65}, "formation_energy_with_fermi_level_in_mid_gap_eV": 0.29, "growth_for_these_energies": {"favours_the_defect": "most", "chemical_potentials_from_elements_at_0_K_eV": {"H": -0.71}, "in_equilibrium_with": ["H₂ gas at 1000 K and 1 bar"]}}, "structure": {"cell": {"a": 10.187, "b": 9.296, "c": 5.649, "beta": 109.46}, "sites": [["Hf", "4e", 0, 0.107, 0.25], ["Ge", "8f", 0.2012, 0.417, 0.2505], ["O", "8f", 0.1147, 0.0627, 0.6298], ["O", "8f", 0.134, 0.4913, 0.953], ["O", "8f", 0.1456, 0.2405, 0.2303]], "relaxed_in": "r²SCAN", "starting_structure": "a calculated one from the Alexandria database"}, "ground_state": {"method": "r²SCAN", "program": "our DFT code", "energy_above_hull_meV_per_atom": 63, "magnetic_order": "none"}, "notes_on_the_results": {"notes": ["Aligned by the mean electrostatic potential, HSE06's valence-band top lies 0.82 eV below r²SCAN's, and its conduction-band bottom 0.38 eV above r²SCAN's, whose gap is 4.76 eV with the supercell's settings. These values leave out spin–orbit coupling, which hardly changes the ground state's gap. Unless it is said below, a deep level stays put while those edges move, so its depth changes by that edge's shift.", "The level (+1/−1) takes more than one electron at once (negative U), and there the charge 0 lies 0.25 eV higher with its electron self-trapped (and its self-interaction taken out).", "At a charge of +1, it has 1 O at 0.99 Å. At a charge of −1, it has 1 O at 0.98 Å, and one O atom has moved 2.1 Å off its site.", "The following capture's numbers are only for information, and aren't settled, since one of its two states is never stable. At a charge of 0 the defect can capture a hole from the valence-band top, which frees 4.42 eV. The atoms then move, by 9.1 amu^½ Å in mass-weighted distance, and give 2.68 eV to phonons, so the emission peaks at 1.73 eV. Of that relaxation, 0.32 eV is the correction for the cell's size, mostly for the ions' polarisation beyond it. The motion and its forces are only those within the cell. By the forces that set off that motion, the phonons' mean energy is 44 meV, and so the Huang–Rhys factor is 61. That makes the band 0.81 eV wide at half its height in the cold, and 0.97 eV at 300 K. The two states' parabolas cross 0.28 eV up, which is the classical barrier to capture without light. Any error in HSE06's gap passes into these energies. This capture is at the level (+1/0), 4.42 eV above the valence-band top and 1.55 eV below the conduction-band bottom. That isn't among the levels above, since the state at a charge of 0 misses being stable by 0.25 eV where it comes nearest. In that state the electron traps itself. 39% of its orbital is on one Ge, with 47% in all on four O nearby. The Ge's 4 bonds to O, of 1.72 to 1.88 Å, lengthen by between 0.04 and 0.78 Å. The Ge moves 0.87 Å relative to those neighbours. A bond breaks between one Ge and one O, which part from 1.88 to 2.66 Å.", "In r²SCAN the lowest state at a charge of −1 came from the proton's own structure, and lies 0.58 eV below the best from the other starting structures. From +1 to that state the H stays bonded to O, and one Ge–O bond lengthens from 1.88 to 3.20 Å.", "H is bonded at −1 as it is at +1, so it isn't a hydride there, and the two electrons are on the host.", "With the Fermi level at the valence-band top, the formation energy is 1.73 eV at a charge of 0. By these runs that charge is never stable.", "H₂ is taken as no richer than at 1000 K and 1 bar, and all else is at 0 K. Steam and hydrogen's other gaseous compounds are counted only as solids at 0 K, so in a crystal that hydrogen reduces easily the true formation energy is higher. With the Fermi level less than 2.69 eV above the valence-band top, or less than 0.31 eV below the conduction-band bottom, its energy is below zero, so it would form until it had pushed the Fermi level back."]}, "run_times": {"this_property": ["Our DFT code, r²SCAN single point (18 atoms, 36 k-points): 16 s on 4 vCPUs (Intel Xeon Platinum 8259CL).", "Our DFT code, HSE06 single point (18 atoms, 24 k-points): 44 s on 16 vCPUs (AMD EPYC).", "Our DFT code, r²SCAN single point with band energies (18 atoms, 75 k-points, bands at 4 k-points): 16 s on 4 vCPUs (AMD EPYC).", "Our DFT code, r²SCAN DFPT Γ-point phonons, permittivity and Born charges with their ground state (18 atoms, 36 k-points, further k-points of its own for the field's response): 46 s on 16 vCPUs (AMD EPYC).", "pydefect, finite-size charge corrections, 21 runs: 2 to 4 s each on 4 vCPUs (AMD EPYC), summing to 62 s.", "Its runs, timed or not, include those on the perfect crystal, and any on an element, but not those behind its hull of competing phases."]}}